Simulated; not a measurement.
{"formula": "YMg", "space_group": "Pm-3m", "property": "Raman spectrum", "method": {"name": "harmonic modes at Γ, from force constants by perturbation theory in r²SCAN", "program": "The DFT code, with our own scripts for the modes and their symmetries", "known_error": "In our tests on 8 metals, half of 23 measured Raman lines were met within 2.1%, but three were 13 to 15% off."}, "notes": ["The k-points can move a metal's low modes far: in our tests a denser mesh raised one by half in one metal, and made a large imaginary one real in another."], "values": {"lines_allowed_by_symmetry": 0, "strongest_line_cm-1": null, "strongest_line_percent_of_area": null, "strongest_line_efficiency_1e-9_per_cm_per_sr": 0, "total_efficiency_1e-9_per_cm_per_sr": 0, "lines": [], "optical_modes_by_where_symmetry_allows_them": {"infrared": "T1u"}}, "structure": {"cell": {"a": 3.815}, "sites": [["Y", "1a", 0, 0, 0], ["Mg", "1b", 0.5, 0.5, 0.5]], "relaxed_in": "r²SCAN", "starting_structure": "a measured one from the Crystallography Open Database"}, "ground_state": {"method": "r²SCAN", "program": "dft", "energy_above_hull_meV_per_atom": 0, "magnetic_order": "none"}, "notes_on_the_results": {"notes": ["There is no first-order Raman line. Weaker scattering by pairs of phonons isn't calculated.", "A separate calculation of its harmonic spectrum, by frozen waves, found no imaginary mode at its own wavevectors."]}, "run_times": {"this_property": ["r²SCAN DFPT Γ-point phonons with their ground state (2 atoms, 3,456 k-points): 18 s on 16 vCPUs (AMD EPYC)."]}}